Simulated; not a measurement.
{"formula": "Tb2Te4O11", "space_group": "C2/c", "property": "infrared spectrum", "method": {"name": "r²SCAN, from the harmonic vibrations at Γ and the Born charges", "program": "our DFT code", "known_error": "In our tests of r²SCAN on 200 measured infrared and Raman lines of 41 crystals, half of the frequencies were within 1.6% and nine in ten within 7%, soft ones worst, but no intensity was compared with a measurement; none of those tests used our PAW files with 4f in the core."}, "notes": ["By symmetry, the optical modes are 25Ag + 26Bg, seen in Raman spectra alone; and 24Au + 24Bu, seen in infrared spectra alone.", "Only a few kinds of bond are examined in naming a mode's motion, so it may also stretch others.", "The lines are at their harmonic, transverse frequencies. Stability away from Γ wasn't calculated. Intensities are areas, averaged over directions and for a mole of the formula as it's written. A relative one has the largest as 100, and is null where symmetry forbids the line. Brackets give the direction of the field that is absorbed. Only the main shares of the kinetic energy are given.", "The values leave out spin–orbit coupling.", "The remaining notes are on the crystal's structure and ground state.", "Tb is calculated as trivalent, with its 4f electrons held in the core, so their moment and levels are left out. Its PAW file is pslibrary's, regenerated with an added f projector that was set by agreement with VASP.", "Tb's filled 4f level can really lie above the anions' bands, and narrow the gap greatly.", "The gap in r²SCAN is usually too narrow, unless a real 4f level lies inside it.", "The ground state's values with spin–orbit coupling are our DFT code's without it, plus the changes that VASP finds in r²SCAN, since our DFT code can't add it with our PAW files that hold 4f electrons in the core."], "caution": "Some of these results are doubtful; see the notes after them.", "values": {"infrared_active_lines": 48, "strongest_line_cm-1": 559, "its_intensity_km_per_mol": 1832, "total_intensity_km_per_mol": 14679, "highest_polar_longitudinal_frequency_cm-1": 817, "lines": [{"frequency_cm-1": 40, "symmetry": "Bu (⊥ b)", "relative_intensity": 0, "raman_active": false, "kinetic_energy": "Te 42%, Tb 38%, O 20%"}, {"frequency_cm-1": 40, "symmetry": "Au (∥ b)", "relative_intensity": 0, "raman_active": false, "kinetic_energy": "Te 45%, Tb 39%, O 16%"}, {"frequency_cm-1": 58, "symmetry": "Bg", "relative_intensity": null, "raman_active": true, "kinetic_energy": "Te 78%, O 16%", "motion": "shifts Te₂O₅ groups"}, {"frequency_cm-1": 60, "symmetry": "Au (∥ b)", "relative_intensity": 0, "raman_active": false, "kinetic_energy": "Tb 43%, Te 41%, O 16%"}, {"frequency_cm-1": 72, "symmetry": "Bu (⊥ b)", "relative_intensity": 21, "raman_active": false, "kinetic_energy": "Te 64%, Tb 21%, O 15%"}, {"frequency_cm-1": 80, "symmetry": "Bg", "relative_intensity": null, "raman_active": true, "kinetic_energy": "O 43%, Te 41%, Tb 16%"}, {"frequency_cm-1": 83, "symmetry": "Ag", "relative_intensity": null, "raman_active": true, "kinetic_energy": "Te 56%, O 23%, Tb 21%", "motion": "shifts Te₂O₅ groups"}, {"frequency_cm-1": 92, "symmetry": "Ag", "relative_intensity": null, "raman_active": true, "kinetic_energy": "Te 70%, O 17%"}, {"frequency_cm-1": 95, "symmetry": "Bg", "relative_intensity": null, "raman_active": true, "kinetic_energy": "Te 46%, Tb 37%, O 17%", "motion": "shifts Te₂O₅ groups"}, {"frequency_cm-1": 100, "symmetry": "Bg", "relative_intensity": null, "raman_active": true, "kinetic_energy": "Te 55%, Tb 29%, O 16%"}, {"frequency_cm-1": 104, "symmetry": "Ag", "relative_intensity": null, "raman_active": true, "kinetic_energy": "Te 39%, O 38%, Tb 23%"}, {"frequency_cm-1": 105, "symmetry": "Bu (⊥ b)", "relative_intensity": 17, "raman_active": false, "kinetic_energy": "Te 55%, O 38%"}, {"frequency_cm-1": 114, "symmetry": "Ag", "relative_intensity": null, "raman_active": true, "kinetic_energy": "Tb 40%, Te 38%, O 21%"}, {"frequency_cm-1": 118, "symmetry": "Au (∥ b)", "relative_intensity": 0, "raman_active": false, "kinetic_energy": "Te 48%, O 29%, Tb 23%"}, {"frequency_cm-1": 118, "symmetry": "Bg", "relative_intensity": null, "raman_active": true, "kinetic_energy": "Te 48%, Tb 30%, O 23%"}, {"frequency_cm-1": 119, "symmetry": "Ag", "relative_intensity": null, "raman_active": true, "kinetic_energy": "Tb 43%, Te 38%, O 20%"}, {"frequency_cm-1": 119, "symmetry": "Bu (⊥ b)", "relative_intensity": 2, "raman_active": false, "kinetic_energy": "Te 54%, Tb 24%, O 22%"}, {"frequency_cm-1": 124, "symmetry": "Au (∥ b)", "relative_intensity": 6, "raman_active": false, "kinetic_energy": "Te 60%, Tb 23%, O 17%"}, {"frequency_cm-1": 132, "symmetry": "Bg", "relative_intensity": null, "raman_active": true, "kinetic_energy": "Te 66%, Tb 22%"}, {"frequency_cm-1": 135, "symmetry": "Ag", "relative_intensity": null, "raman_active": true, "kinetic_energy": "Te 52%, Tb 36%"}, {"frequency_cm-1": 135, "symmetry": "Au (∥ b)", "relative_intensity": 2, "raman_active": false, "kinetic_energy": "Te 74%, O 15%"}, {"frequency_cm-1": 141, "symmetry": "Bg", "relative_intensity": null, "raman_active": true, "kinetic_energy": "O 48%, Te 36%, Tb 16%"}, {"frequency_cm-1": 151, "symmetry": "Bu (⊥ b)", "relative_intensity": 25, "raman_active": false, "kinetic_energy": "O 37%, Te 33%, Tb 30%"}, {"frequency_cm-1": 153, "symmetry": "Bg", "relative_intensity": null, "raman_active": true, "kinetic_energy": "Tb 54%, Te 27%, O 19%"}, {"frequency_cm-1": 156, "symmetry": "Ag", "relative_intensity": null, "raman_active": true, "kinetic_energy": "Te 59%, O 30%"}, {"frequency_cm-1": 159, "symmetry": "Au (∥ b)", "relative_intensity": 5, "raman_active": false, "kinetic_energy": "Tb 46%, Te 39%"}, {"frequency_cm-1": 162, "symmetry": "Bu (⊥ b)", "relative_intensity": 16, "raman_active": false, "kinetic_energy": "Te 54%, O 27%, Tb 20%"}, {"frequency_cm-1": 162, "symmetry": "Ag", "relative_intensity": null, "raman_active": true, "kinetic_energy": "Tb 41%, Te 31%, O 28%"}, {"frequency_cm-1": 168, "symmetry": "Bu (⊥ b)", "relative_intensity": 21, "raman_active": false, "kinetic_energy": "Tb 43%, O 34%, Te 23%"}, {"frequency_cm-1": 168, "symmetry": "Au (∥ b)", "relative_intensity": 9, "raman_active": false, "kinetic_energy": "O 51%, Te 28%, Tb 21%"}, {"frequency_cm-1": 172, "symmetry": "Ag", "relative_intensity": null, "raman_active": true, "kinetic_energy": "Tb 41%, Te 41%, O 18%"}, {"frequency_cm-1": 173, "symmetry": "Bg", "relative_intensity": null, "raman_active": true, "kinetic_energy": "Tb 45%, Te 37%, O 17%"}, {"frequency_cm-1": 178, "symmetry": "Bg", "relative_intensity": null, "raman_active": true, "kinetic_energy": "Te 47%, Tb 32%, O 21%"}, {"frequency_cm-1": 183, "symmetry": "Au (∥ b)", "relative_intensity": 0, "raman_active": false, "kinetic_energy": "Te 54%, O 39%"}, {"frequency_cm-1": 187, "symmetry": "Bu (⊥ b)", "relative_intensity": 24, "raman_active": false, "kinetic_energy": "O 42%, Te 35%, Tb 23%"}, {"frequency_cm-1": 189, "symmetry": "Ag", "relative_intensity": null, "raman_active": true, "kinetic_energy": "Te 62%, O 21%, Tb 17%"}, {"frequency_cm-1": 191, "symmetry": "Au (∥ b)", "relative_intensity": 1, "raman_active": false, "kinetic_energy": "O 64%, Te 24%", "motion": "bends Te₂O₅ groups"}, {"frequency_cm-1": 202, "symmetry": "Bu (⊥ b)", "relative_intensity": 6, "raman_active": false, "kinetic_energy": "O 75%, Te 21%"}, {"frequency_cm-1": 204, "symmetry": "Bg", "relative_intensity": null, "raman_active": true, "kinetic_energy": "O 75%, Te 22%", "motion": "bends Te₂O₅ groups"}, {"frequency_cm-1": 208, "symmetry": "Bu (⊥ b)", "relative_intensity": 4, "raman_active": false, "kinetic_energy": "O 68%, Te 18%"}, {"frequency_cm-1": 212, "symmetry": "Au (∥ b)", "relative_intensity": 3, "raman_active": false, "kinetic_energy": "O 56%, Te 25%, Tb 19%"}, {"frequency_cm-1": 224, "symmetry": "Ag", "relative_intensity": null, "raman_active": true, "kinetic_energy": "O 88%"}, {"frequency_cm-1": 234, "symmetry": "Bg", "relative_intensity": null, "raman_active": true, "kinetic_energy": "O 95%"}, {"frequency_cm-1": 237, "symmetry": "Au (∥ b)", "relative_intensity": 13, "raman_active": false, "kinetic_energy": "O 88%"}, {"frequency_cm-1": 237, "symmetry": "Bg", "relative_intensity": null, "raman_active": true, "kinetic_energy": "O 90%"}, {"frequency_cm-1": 241, "symmetry": "Ag", "relative_intensity": null, "raman_active": true, "kinetic_energy": "O 96%"}, {"frequency_cm-1": 252, "symmetry": "Bu (⊥ b)", "relative_intensity": 33, "raman_active": false, "kinetic_energy": "O 85%", "motion": "turns TeO₃ groups"}, {"frequency_cm-1": 259, "symmetry": "Ag", "relative_intensity": null, "raman_active": true, "kinetic_energy": "O 82%"}, {"frequency_cm-1": 267, "symmetry": "Au (∥ b)", "relative_intensity": 1, "raman_active": false, "kinetic_energy": "O 74%, Te 17%"}, {"frequency_cm-1": 284, "symmetry": "Bu (⊥ b)", "relative_intensity": 41, "raman_active": false, "kinetic_energy": "O 81%, Te 19%", "motion": "bends TeO₃ groups"}, {"frequency_cm-1": 289, "symmetry": "Bg", "relative_intensity": null, "raman_active": true, "kinetic_energy": "O 84%"}, {"frequency_cm-1": 293, "symmetry": "Au (∥ b)", "relative_intensity": 0, "raman_active": false, "kinetic_energy": "O 89%", "motion": "bends TeO₃ groups"}, {"frequency_cm-1": 297, "symmetry": "Ag", "relative_intensity": null, "raman_active": true, "kinetic_energy": "O 90%", "motion": "turns TeO₃ groups"}, {"frequency_cm-1": 299, "symmetry": "Bu (⊥ b)", "relative_intensity": 25, "raman_active": false, "kinetic_energy": "O 89%"}, {"frequency_cm-1": 305, "symmetry": "Ag", "relative_intensity": null, "raman_active": true, "kinetic_energy": "O 90%"}, {"frequency_cm-1": 311, "symmetry": "Bg", "relative_intensity": null, "raman_active": true, "kinetic_energy": "O 91%", "motion": "stretches Tb–O"}, {"frequency_cm-1": 317, "symmetry": "Bu (⊥ b)", "relative_intensity": 32, "raman_active": false, "kinetic_energy": "O 92%", "motion": "bends Te₂O₅ groups"}, {"frequency_cm-1": 321, "symmetry": "Bg", "relative_intensity": null, "raman_active": true, "kinetic_energy": "O 94%", "motion": "turns TeO₃ groups"}, {"frequency_cm-1": 322, "symmetry": "Au (∥ b)", "relative_intensity": 0, "raman_active": false, "kinetic_energy": "O 92%"}, {"frequency_cm-1": 352, "symmetry": "Bu (⊥ b)", "relative_intensity": 10, "raman_active": false, "kinetic_energy": "O 96%"}, {"frequency_cm-1": 363, "symmetry": "Au (∥ b)", "relative_intensity": 8, "raman_active": false, "kinetic_energy": "O 91%"}, {"frequency_cm-1": 364, "symmetry": "Ag", "relative_intensity": null, "raman_active": true, "kinetic_energy": "O 88%", "motion": "stretches Te–O symmetrically"}, {"frequency_cm-1": 368, "symmetry": "Au (∥ b)", "relative_intensity": 9, "raman_active": false, "kinetic_energy": "O 96%", "motion": "bends Te₂O₅ groups"}, {"frequency_cm-1": 372, "symmetry": "Ag", "relative_intensity": null, "raman_active": true, "kinetic_energy": "O 96%", "motion": "bends Te₂O₅ groups"}, {"frequency_cm-1": 372, "symmetry": "Bu (⊥ b)", "relative_intensity": 5, "raman_active": false, "kinetic_energy": "O 97%", "motion": "bends Te₂O₅ groups"}, {"frequency_cm-1": 373, "symmetry": "Bg", "relative_intensity": null, "raman_active": true, "kinetic_energy": "O 96%", "motion": "bends Te₂O₅ groups"}, {"frequency_cm-1": 385, "symmetry": "Au (∥ b)", "relative_intensity": 8, "raman_active": false, "kinetic_energy": "O 87%", "motion": "stretches Tb–O"}, {"frequency_cm-1": 388, "symmetry": "Ag", "relative_intensity": null, "raman_active": true, "kinetic_energy": "O 92%", "motion": "stretches Tb–O"}, {"frequency_cm-1": 391, "symmetry": "Bg", "relative_intensity": null, "raman_active": true, "kinetic_energy": "O 94%", "motion": "stretches Tb–O"}, {"frequency_cm-1": 415, "symmetry": "Ag", "relative_intensity": null, "raman_active": true, "kinetic_energy": "O 98%", "motion": "bends TeO₃ groups"}, {"frequency_cm-1": 417, "symmetry": "Bg", "relative_intensity": null, "raman_active": true, "kinetic_energy": "O 98%", "motion": "bends TeO₃ groups"}, {"frequency_cm-1": 419, "symmetry": "Bu (⊥ b)", "relative_intensity": 18, "raman_active": false, "kinetic_energy": "O 95%", "motion": "bends TeO₃ groups"}, {"frequency_cm-1": 424, "symmetry": "Au (∥ b)", "relative_intensity": 1, "raman_active": false, "kinetic_energy": "O 96%", "motion": "bends TeO₃ groups"}, {"frequency_cm-1": 439, "symmetry": "Bg", "relative_intensity": null, "raman_active": true, "kinetic_energy": "O 95%", "motion": "bends TeO₃ groups"}, {"frequency_cm-1": 440, "symmetry": "Ag", "relative_intensity": null, "raman_active": true, "kinetic_energy": "O 95%", "motion": "bends TeO₃ groups"}, {"frequency_cm-1": 467, "symmetry": "Bu (⊥ b)", "relative_intensity": 0, "raman_active": false, "kinetic_energy": "O 98%", "motion": "bends TeO₃ groups"}, {"frequency_cm-1": 467, "symmetry": "Au (∥ b)", "relative_intensity": 7, "raman_active": false, "kinetic_energy": "O 98%", "motion": "bends TeO₃ groups"}, {"frequency_cm-1": 559, "symmetry": "Bu (⊥ b)", "relative_intensity": 100, "raman_active": false, "kinetic_energy": "O 96%", "motion": "stretches Te–O antisymmetrically"}, {"frequency_cm-1": 583, "symmetry": "Bg", "relative_intensity": null, "raman_active": true, "kinetic_energy": "O 96%", "motion": "stretches Te–O antisymmetrically"}, {"frequency_cm-1": 612, "symmetry": "Bu (⊥ b)", "relative_intensity": 51, "raman_active": false, "kinetic_energy": "O 91%", "motion": "stretches Te–O"}, {"frequency_cm-1": 615, "symmetry": "Au (∥ b)", "relative_intensity": 82, "raman_active": false, "kinetic_energy": "O 91%", "motion": "stretches Te–O antisymmetrically"}, {"frequency_cm-1": 619, "symmetry": "Ag", "relative_intensity": null, "raman_active": true, "kinetic_energy": "O 92%", "motion": "stretches Te–O antisymmetrically"}, {"frequency_cm-1": 629, "symmetry": "Bg", "relative_intensity": null, "raman_active": true, "kinetic_energy": "O 92%", "motion": "stretches Te–O antisymmetrically"}, {"frequency_cm-1": 664, "symmetry": "Bu (⊥ b)", "relative_intensity": 39, "raman_active": false, "kinetic_energy": "O 90%", "motion": "stretches Te–O antisymmetrically"}, {"frequency_cm-1": 669, "symmetry": "Au (∥ b)", "relative_intensity": 30, "raman_active": false, "kinetic_energy": "O 89%", "motion": "stretches Te–O antisymmetrically"}, {"frequency_cm-1": 682, "symmetry": "Bg", "relative_intensity": null, "raman_active": true, "kinetic_energy": "O 89%", "motion": "stretches Te–O antisymmetrically"}, {"frequency_cm-1": 685, "symmetry": "Ag", "relative_intensity": null, "raman_active": true, "kinetic_energy": "O 90%", "motion": "stretches Te–O antisymmetrically"}, {"frequency_cm-1": 686, "symmetry": "Bu (⊥ b)", "relative_intensity": 35, "raman_active": false, "kinetic_energy": "O 91%", "motion": "stretches Te–O antisymmetrically"}, {"frequency_cm-1": 698, "symmetry": "Bg", "relative_intensity": null, "raman_active": true, "kinetic_energy": "O 91%", "motion": "stretches Te–O antisymmetrically"}, {"frequency_cm-1": 699, "symmetry": "Au (∥ b)", "relative_intensity": 6, "raman_active": false, "kinetic_energy": "O 91%", "motion": "stretches Te–O"}, {"frequency_cm-1": 699, "symmetry": "Ag", "relative_intensity": null, "raman_active": true, "kinetic_energy": "O 91%", "motion": "stretches Te–O antisymmetrically"}, {"frequency_cm-1": 743, "symmetry": "Bu (⊥ b)", "relative_intensity": 32, "raman_active": false, "kinetic_energy": "O 93%", "motion": "stretches Te–O"}, {"frequency_cm-1": 756, "symmetry": "Au (∥ b)", "relative_intensity": 37, "raman_active": false, "kinetic_energy": "O 92%", "motion": "stretches Te–O"}, {"frequency_cm-1": 758, "symmetry": "Ag", "relative_intensity": null, "raman_active": true, "kinetic_energy": "O 93%", "motion": "stretches Te–O"}, {"frequency_cm-1": 773, "symmetry": "Bg", "relative_intensity": null, "raman_active": true, "kinetic_energy": "O 93%", "motion": "stretches Te–O"}, {"frequency_cm-1": 774, "symmetry": "Bu (⊥ b)", "relative_intensity": 3, "raman_active": false, "kinetic_energy": "O 92%", "motion": "stretches Te–O"}, {"frequency_cm-1": 785, "symmetry": "Au (∥ b)", "relative_intensity": 9, "raman_active": false, "kinetic_energy": "O 91%", "motion": "stretches Te–O"}, {"frequency_cm-1": 788, "symmetry": "Ag", "relative_intensity": null, "raman_active": true, "kinetic_energy": "O 93%", "motion": "stretches Te–O"}, {"frequency_cm-1": 791, "symmetry": "Bg", "relative_intensity": null, "raman_active": true, "kinetic_energy": "O 92%", "motion": "stretches Te–O"}]}, "structure": {"cell": {"a": 12.424, "b": 5.141, "c": 16.164, "beta": 105.66}, "sites": [["Tb", "8f", 0.1183, 0.2478, 0.0365], ["Te", "8f", 0.1208, 0.2213, 0.6987], ["Te", "8f", 0.1291, 0.2192, 0.3743], ["O", "4e", 0, 0.6516, 0.25], ["O", "8f", 0.0239, 0.0836, 0.5961], ["O", "8f", 0.0707, 0.3884, 0.4551], ["O", "8f", 0.1466, 0.4447, 0.1676], ["O", "8f", 0.2079, 0.0444, 0.9461], ["O", "8f", 0.2468, 0.0642, 0.6261]], "relaxed_in": "r²SCAN", "starting_structure": "a measured one from the Crystallography Open Database"}, "ground_state": {"method": "r²SCAN", "program": "our DFT code", "energy_above_hull_meV_per_atom": 0, "magnetic_order_without_4f_moments": "none"}, "notes_on_the_results": {"notes": ["The second strongest line, at 615 cm⁻¹, is 82% as strong as the strongest, so a small error could make them change places.", "The Born charges, as means over directions and each element's atoms, are 4.33 for Tb, 3.97 for Te and −2.23 for O. A line's dipole needn't follow from the mean Born charges, since their principal values run from 2.61 to 6.25 for Te and from −5.12 to −1.09 for O."]}, "run_times": {"this_property": ["Our DFT code, r²SCAN DFPT Γ-point phonons, permittivity and Born charges with their ground state (34 atoms, 25 k-points, 192-point k-mesh for the field's response in a reduced basis): 1.8 h on 16 vCPUs (Intel Xeon)."]}}